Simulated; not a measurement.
{"formula": "Nb3Rh4Pd", "space_group": "Pmma", "property": "orbital make-up of the electronic states", "method": {"name": "r²SCAN, with Löwdin's projections of the states", "program": "our DFT code", "known_error": "In our tests on 61 crystals, our DFT code and VASP agreed within 0.05 eV on a centre and 1 point on a share nine times in ten, but another choice of orbitals often changes a share by 10 to 60% of itself, and typically moves a centre by 0.1 eV, or by 0.3 for an early metal's d and 0.7 for a metal's p."}, "notes": ["Our DFT code projects the states on free atoms' orbitals, made orthogonal by Löwdin's method, and our own script averages over energy, so counts and shares are approximate.", "A shell's centre is the mean energy of the middle 80% of its filled states, over all its element's atoms, and its marks are the means around their 10% and 90% points. Its count includes its share of the bonds, so a formally empty shell has one too.", "Energies are from the Fermi level, and states are counted down to −12 eV, or −17 for Nb 4d. A shell may have gaps between its marks, so its centre is a mean and needn't be a level. Weight in a distant band can pull a mark far out, and the centre too.", "Densities of states are of both spins, and are converged to about 5%, except beside narrow peaks and in dips. Those at the Fermi level are averaged over about 0.1 eV, so beside a steep edge they take in its tail.", "The rest of the states lies in shells that aren't named, such as most elements' outer s, or in no orbital, as between the atoms. Most metals' empty p shells aren't projected on, so their neighbours' counts and shares take in part of that weight."], "values": {"filled_shells": {"Nb 4d": {"electrons_per_atom": 4.1, "centre_eV": -2.63, "lower_mark_eV": -5.0, "upper_mark_eV": -0.4}, "Rh 4d": {"electrons_per_atom": 8.2, "centre_eV": -2.89, "lower_mark_eV": -4.9, "upper_mark_eV": -0.9}, "Pd 4d": {"electrons_per_atom": 9.1, "centre_eV": -3.67, "lower_mark_eV": -5.2, "upper_mark_eV": -1.4}}, "states_at_the_fermi_level_per_eV_per_atom": 0.65, "mean_states_per_eV_per_atom_in_ranges_from_the_fermi_level": {"−1.5 to 0 eV": 1.02, "−0.3 to 0 eV": 0.66, "0 to 0.3 eV": 0.62, "0 to 1.5 eV": 0.69}, "shares_at_the_fermi_level_percent": {"Nb 4d": 42, "Rh 4d": 41, "Pd 4d": 7, "the rest": 10}, "states_at_the_fermi_level_per_eV_per_atom_of_its_element": {"Nb 4d": 0.72, "Rh 4d": 0.54, "Pd 4d": 0.35}}, "structure": {"cell": {"a": 8.948, "b": 5.642, "c": 4.817}, "sites": [["Nb", "2a", 0, 0, 0], ["Nb", "2e", 0.25, 0, 0.3698], ["Nb", "2f", 0.25, 0.5, 0.3309], ["Rh", "4h", 0, 0.251, 0.5], ["Rh", "4k", 0.25, 0.2572, 0.8462], ["Pd", "2b", 0, 0.5, 0]], "relaxed_in": "r²SCAN", "starting_structure": "a calculated one from the Alexandria database"}, "ground_state": {"method": "r²SCAN", "program": "our DFT code", "energy_above_hull_meV_per_atom": 49, "magnetic_order": "none"}, "notes_on_the_results": {"notes": ["Within 1.5 eV of the Fermi level the density of states, per eV and atom and averaged over about 0.1 eV, is highest (1.32) at −0.55 eV. Within 1.5 eV of the Fermi level it is lowest (0.61) at +0.20 eV."]}, "run_times": {"this_property": ["Our DFT code, r²SCAN single point with density of states (16 atoms, 224 k-points, 1,344-point k-mesh for the density of states): 78 s on 16 vCPUs (Intel Xeon)."]}}